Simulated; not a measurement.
{"formula": "La2(SeO3)3", "space_group": "Pnma", "property": "electronic permittivity and Born charges", "method": {"name": "HSE06 perturbation theory, with the ions held, on the structure from r²SCAN", "program": "dft", "known_error": "In our tests of HSE06 on 19 crystals without moments, the electronic permittivity was typically 2% from the measured one, and at worst 35% too low."}, "notes": ["The indices and the reflectance, at normal incidence, hold well below the gap and above the vibrations, and the polarisability is by Clausius and Mossotti's relation. A single permittivity is a mean over directions, and the single index and the reflectance follow from the mean electronic permittivity. The principal indices are listed lowest first, and the birefringence is their spread.", "Tensors have x along a and y in the plane of a and b, and a Born tensor is that of the atom at its site's listed position, with a row for each direction of the field. An element's sites are numbered in the structure's order.", "The structure's stability wasn't tested in HSE06.", "The remaining notes are on the crystal's structure and ground state.", "The gap in r²SCAN is typically 20 to 30% too narrow, by our tests."], "caution": "Some of these results are doubtful; see the notes after them.", "structure": {"cell": {"a": 8.476, "b": 14.327, "c": 7.1}, "sites": [["La", "8d", 0.1987, 0.0639, 0.1813], ["Se", "4c", 0.4572, 0.25, 0.408], ["Se", "8d", 0.0478, 0.1245, 0.68], ["O", "4c", 0.1565, 0.25, 0.0682], ["O", "8d", 0.0572, 0.6557, 0.7618], ["O", "8d", 0.0745, 0.0403, 0.8508], ["O", "8d", 0.1149, 0.575, 0.413], ["O", "8d", 0.2004, 0.0974, 0.534]], "relaxed_in": "r²SCAN", "starting_structure": "a measured one from the Crystallography Open Database"}, "values": {"electronic_permittivity": 3.39, "refractive_index": 1.84, "principal_refractive_indices": [1.816, 1.846, 1.859], "birefringence": 0.042, "reflectance_below_the_gap": 0.088, "electronic_polarisability_Å3_per_formula_unit": 22.8, "electronic_permittivity_tensor": [[3.46, 0, 0], [0, 3.3, 0], [0, 0, 3.41]], "born_charges_e": [{"site": "La", "mean": 4.28, "tensor": [[4.46, -0.2, -0.59], [-0.02, 4.0, -0.1], [-0.02, 0.08, 4.39]]}, {"site": "Se1", "mean": 2.51, "tensor": [[2.1, 0, 0.47], [0, 3.46, 0], [0.27, 0, 1.95]]}, {"site": "Se2", "mean": 2.63, "tensor": [[3.22, 0.07, 0.06], [0.04, 1.9, -0.18], [-0.09, -0.18, 2.78]]}, {"site": "O1", "mean": -1.59, "tensor": [[-1.94, 0, -0.22], [0, -1.77, 0], [0.31, 0, -1.05]]}, {"site": "O2", "mean": -1.85, "tensor": [[-1.75, 0.34, 0.42], [0.04, -2.47, -1.06], [0.12, -0.58, -1.33]]}, {"site": "O3", "mean": -1.9, "tensor": [[-1.65, 0.2, -0.33], [0.07, -1.73, 0.15], [-0.29, 0.82, -2.3]]}, {"site": "O4", "mean": -1.8, "tensor": [[-2.44, 0.85, -0.81], [0.31, -1.24, -0.16], [-0.69, 0.14, -1.73]]}, {"site": "O5", "mean": -1.82, "tensor": [[-1.91, 0.52, 0.75], [0.12, -1.31, 0.11], [0.7, -0.37, -2.25]]}]}, "ground_state": {"method": "r²SCAN", "program": "dft", "energy_above_hull_meV_per_atom": 0, "magnetic_order": "none"}, "notes_on_the_results": {"notes": ["Those differ slightly, which adds to the error of any difference between the runs, and can by itself fail a check.", "The field's k-mesh was a little too coarse. So HSE06's response is corrected by two thirds of the change that r²SCAN shows from that mesh to a converged one, since HSE06's electronic permittivity changed by about that share in our tests. Uncorrected, the mean electronic permittivity is 3.38.", "The remaining notes are on the crystal's structure and ground state.", "Learned potentials relaxed some other structures of this formula and put them higher, and DFT didn't calculate them, so one may still be lower."]}, "run_times": {"this_property": ["HSE06 single point (56 atoms, 4 k-points): 49 s on 16 vCPUs (Intel Xeon).", "HSE06 DFPT permittivity and Born charges with their ground state (56 atoms, 4 k-points): 28 min on 32 vCPUs (Intel Xeon).", "r²SCAN DFPT permittivity and Born charges with their ground state (56 atoms, 4 k-points): 6.3 min on 16 vCPUs (Intel Xeon).", "r²SCAN DFPT permittivity and Born charges with their ground state (56 atoms, 12 k-points, further k-points of its own for the field's response): 57 s on 16 vCPUs (AMD EPYC).", "Together these used 17 vCPU-hours."]}}